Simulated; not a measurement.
{"formula": "Ga3O3(PO4)", "space_group": "R3m", "property": "point defect", "of": {"defect": "interstitial O"}, "method": {"name": "DD-RSH-CAM supercell at one k-point, with the atoms held where r²SCAN left them after a search in PBEsol, and corrected for its size", "program": "VASP 6.6.1, with our DFT code for the band gap and the permittivities, and pydefect 0.10.1 for the correction", "known_error": "This sort of defect wasn't checked systematically, but donors' levels deeper than 0.1 eV were 0.4 eV from measured ones on average, and anion vacancies' 0.2 eV."}, "notes": ["Charges from +2 to −2 were calculated, in a supercell of 88 atoms whose images lie 10.2 Å apart. There, at one mean-value k-point, away from Γ, VASP relaxed 16 defect structures with PBEsol, and then, with r²SCAN, the best at each charge that the defect held. A relaxation stops, often at its first step in the second functional, once it is predicted to gain under 4 meV more in the first or 8 meV in the second, and that gain is counted. One that runs out of steps may have up to 50 meV left. The size correction (after Kumagai and Oba) uses a static permittivity of 7.6 to 9.4 by axis.", "Each charge's spin was chosen at a k-point that splits degenerate levels, and in PBEsol unless another came close there, so a higher one may be the true one. Only its likeliest places were calculated, so a lower one may have been missed. Only the nearest neighbours are listed, so longer bonds may be left out.", "The remaining notes are on the crystal's structure and ground state.", "The gap in r²SCAN is typically 20 to 30% too narrow, by our tests."], "caution": "Some of these results are doubtful; see the notes after them.", "values": {"host_band_gap_eV": 7.43, "stable_charges": [2, 1, 0, -2], "further_charges_may_be_stable": true, "transition_levels": [{"charges": "+2/+1", "above_valence_band_eV": 1.66, "below_conduction_band_eV": 5.77}, {"charges": "+1/0", "above_valence_band_eV": 3.3, "below_conduction_band_eV": 4.13}, {"charges": "0/-2", "above_valence_band_eV": 4.67, "below_conduction_band_eV": 2.76}]}, "structure": {"cell": {"a": 7.904, "c": 6.739}, "sites": [["Ga", "9b", 0.1299, 0.8701, 0], ["P", "3a", 0, 0, 0.5894], ["O", "3a", 0, 0, 0.8238], ["O", "9b", 0.207, 0.793, 0.772], ["O", "9b", 0.2265, 0.7735, 0.1965]], "relaxed_in": "r²SCAN", "starting_structure": "a measured one from the Crystallography Open Database"}, "ground_state": {"method": "r²SCAN", "program": "our DFT code", "energy_above_hull_meV_per_atom": 0, "magnetic_order": "none"}, "notes_on_the_results": {"notes": ["VASP then ran DD-RSH-CAM on five of the defect's structures and on the perfect cell, with the atoms held. Those are the states that were stable in r²SCAN or might become so, and the hybrid hasn't tested any other charge. The valence-band top is the perfect cell's highest level, moved by r²SCAN's step from its k-point to the true top, and the gap of 7.4 eV is DD-RSH-CAM's by our DFT code. DD-RSH-CAM's share of exact exchange falls from 100% at short range to 31% at long range, which is the inverse of the crystal's electronic permittivity, and is half way between at 0.3 Å.", "As the Fermi level rises through the gap, the defect's charge goes from +2 to +1, then 0, then −2. (+2/+1) lies 1.66 eV above the valence-band top and 5.77 eV below the conduction-band bottom. (+1/0) lies 3.30 eV above the valence-band top and 4.13 eV below the conduction-band bottom. (0/−2) lies 4.67 eV above the valence-band top and 2.76 eV below the conduction-band bottom. It takes more than one electron at once, but there the charge −1 lies 0.09 eV higher, so near that a negative U isn't shown.", "Counting from the valence-band top, the study from r²SCAN's energies, in HSE06's gap of 5.4 eV, has (+2/+1) at 0.51 eV; (+1/0) at 1.82 eV; (0/−1) at 2.93 eV; (−1/−2) at 3.02 eV. That puts (+2/+1) 4.93 eV, (+1/0) 3.61 eV, (0/−1) 2.50 eV and (−1/−2) 2.41 eV below HSE06's conduction-band bottom.", "At a charge of −2, it has 1 P at 1.61 Å and 1 Ga at 1.91 Å, and one O atom has moved 0.7 Å away from it. At a charge of 0, it has 1 O at 1.51 Å. At a charge of +1, with one unpaired electron and 75% of the atoms' spin on one O, it has 1 O at 1.36 Å. At a charge of +2, it has 2 O at 1.47 Å.", "At a charge of +1, DD-RSH-CAM leaves a force of 2.0 eV/Å, net of any in the perfect cell, on an atom, so that state might gain up to some tenths of an eV by relaxing.", "In the study in r²SCAN, the last hole at a charge of +2 is bound hardly more deeply, if at all, than one that traps itself in the perfect crystal, which gains 0.89 eV with its self-interaction avoided. So it may belong or pass to the host, and that charge may not be stable. In our tests on nine oxides of Zn, Cd or main-group metals, DD-RSH-CAM's gap was always wider than the measured one, by 0.7 eV on average. So this gap may be too wide, and levels may lie nearer one edge or both than is given."]}, "run_times": {"this_property": ["Our DFT code, r²SCAN DFPT permittivity and Born charges with their ground state (11 atoms, 100 k-points, further k-points of its own for the field's response): 10 s on 16 vCPUs (AMD EPYC).", "Our DFT code, RPA@r²SCAN dielectric matrix at one q-point with its ground state (11 atoms, 4 k-points, 1,091 empty bands, 150 eV screening cutoff): 22 s on 16 vCPUs (AMD EPYC).", "Our DFT code, DD-RSH-CAM single point (11 atoms, 54 k-points): 18 s on 16 vCPUs (AMD EPYC).", "Our DFT code, DD-RSH-CAM's screened stand-in single point with band energies (11 atoms, 54 k-points, bands at 3 k-points): 32 s on 16 vCPUs (AMD EPYC).", "Our DFT code, r²SCAN single point (11 atoms, 100 k-points): 9 s on 4 vCPUs (AMD EPYC).", "Our DFT code, HSE06 single point with band energies (11 atoms, 54 k-points, bands at 3 k-points): 27 s on 16 vCPUs (AMD EPYC).", "Our DFT code, r²SCAN single point with band energies (11 atoms, 160 k-points, bands at 4 k-points): 14 s on 4 vCPUs (AMD EPYC).", "Our DFT code, r²SCAN DFPT Γ-point phonons, permittivity and Born charges with their ground state (11 atoms, 100 k-points, further k-points of its own for the field's response): 19 s on 16 vCPUs (AMD EPYC).", "pydefect, finite-size charge corrections, 19 runs: 2 to 3 s each on 4 vCPUs, summing to 45 s.", "Its runs, timed or not, include those on the perfect crystal, and the semilocal search for the defect's structures."]}}